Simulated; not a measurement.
{"material": "amorphous SiO₂/largely crystalline HfO₂ with an oxide layer of 75% Sr and 25% Pr", "family": "dipole layers between amorphous silica and largely crystalline hafnia", "design": {"dopant": "Sr", "codopant": "Pr", "share": 25}, "added_cations_1e14_per_cm2": {"Pr": 1.81, "Sr": 5.44}, "method": "Learned potentials made this structure. NEP89 quenched the two films, and PET-MAD relaxed them, and then, with every mass set to 25 u, melted the middle of the stack at 5000 K, held it at 3200 K for 4.5 ps, cooled it to 1400 K in 9 ps and then to 100 K, and relaxed it. r²SCAN in our DFT code at 500 eV (PAW, Γ point, dipole correction) then relaxed it for up to 12 steps, towards 0.12 eV/Å. Atoms tagged 0 stayed where the potentials put them, and those tagged 2 moved as one body. The undoped stacks' and crystalline oxides' values were calculated beforehand in our DFT code, with the same PAW files. A threshold shift is the vacuum step of a blank, which is the same stack with a layer of HfO₂, less this stack's. The learned potential is poor for open 4f shells, so it melted La in place of Pr, and only the DFT relaxation tells the two apart. There Pr is trivalent, with its 4f electrons held in the core, so their levels are left out of the gap.", "check_against_measurements": "This method missed its check: for six elements, differences between mean shifts were 0.32 V off, where 0.25 was allowed and predicting no change gives 0.44. That supports a large change's direction, and not its size. The other quantities are unchecked. No measured shift was compared for Pr. Measured with Sr alone, in other stacks: the most negative of five caps of unknown dose (Kirsch et al., Applied Physics Letters, 2008), whose shifts were 0.25 to 0.6 V in size (Sivasubramani et al., VLSI Symposium 2007).", "limits": "There is no silicon channel, gate metal or fixed charge, and the layer was put at the interface by hand. The potentials have no explicit long-range electrostatics. PET-MAD's energies favour large dipoles more than r²SCAN's do, so it probably exaggerates differences between layers. The slab's free faces can set its gap. The melt's height is fixed by an assumed volume for each oxide, which the added thickness mostly repeats.", "note": "This is one small glass. Its step scatters from glass to glass by 0.6 to 1.2 V, depending on the layer, so only the mean of many is a prediction. A state's shares are as our DFT code divides it among the atoms, and another division would give other shares.", "caution": "Some of these results are doubtful; see the notes after them.", "zero_of_the_shifts": "The blank only adds HfO₂ to HfO₂, which should shift nothing, yet its vacuum step lies 0.26 ± 0.05 V from that of the stack with no layer, for an unknown cause. So the zero of these shifts is unsure by about that much, and those from the blank were mostly more negative than the measured ones.", "threshold_shift_of_all_cells_V": {"mean": -0.888, "standard_error": 0.077, "cells": 127, "mean_from_the_stack_with_no_layer": -0.621}, "r2SCAN": {"vacuum_step_hafnia_less_silica_eV": -2.065, "slab_gap_eV": 3.462, "highest_filled_state_shares": {"O": 0.95, "Si": 0.0, "Hf": 0.04, "Sr": 0.01, "Pr": 0.0}, "lowest_empty_state_shares": {"O": 0.39, "Si": 0.0, "Hf": 0.6, "Sr": 0.0, "Pr": 0.0}, "threshold_shift_V": 0.835, "largest_force_left_eV_per_angstrom": 0.074, "dopants": {"Pr": {"effective_coordination_number": 4.68, "oxygen_bond_angstrom": 2.341, "share_of_its_oxygens_on_Si": 0.5, "share_of_its_oxygens_on_Hf": 0.4}, "Sr": {"effective_coordination_number": 5.04, "oxygen_bond_angstrom": 2.5, "share_of_its_oxygens_on_Si": 0.38, "share_of_its_oxygens_on_Hf": 0.62}}, "Si_O_Si_bridges": 44, "oxygens_on_one_Si": 8, "O_O_bonds": 0}, "structure_from_the_learned_potentials": {"cell_angstrom": [10.5, 10.5, 29.0], "elements": "O Si O O Si Si O O O O O Si O Si O Si O O Si O O O O Si Si O Si O Si O Si O O O Si Si O O Si O O O Si O Si O Si Si Si O O O Si Si O O O Si O O O O O O O Si O O O O O O O O O Hf Hf O O O O O O O O Hf O O O O O O O Hf O O O O O O Hf Hf O O O O Hf O Hf Hf O O O Hf Hf O O O O Hf O O O Hf O Hf O O O Hf Hf Hf O Hf O Hf O Hf Hf Hf Hf O O Hf Sr Pr O Sr Sr O O O Sr Sr O Pr O O Sr O O", "tags": "10000011001001100010110110111100101010111001000100110000111000100000101021221112222212211222121221111221111112211112122111212222222222111122111111111111111111111", "positions_angstrom": [[8.364, 9.397, 9.502], [5.124, 1.172, 6.099], [5.323, 3.706, 8.437], [8.865, 1.651, 5.802], [7.66, 2.62, 6.321], [10.136, 1.412, 6.772], [0.545, 0.156, 12.37], [3.833, 0.511, 10.206], [8.237, 4.099, 6.068], [4.528, 6.225, 8.443], [0.259, 8.018, 12.086], [8.641, 9.618, 7.929], [7.549, 8.554, 5.077], [2.018, 7.939, 14.429], [2.512, 3.713, 12.142], [0.167, 6.698, 8.463], [8.772, 8.165, 7.227], [3.753, 8.69, 8.904], [2.94, 10.019, 9.312], [9.89, 0.076, 7.65], [8.913, 3.685, 10.282], [5.029, 1.058, 12.501], [0.75, 8.021, 7.667], [0.128, 6.55, 11.339], [1.319, 9.297, 11.894], [2.434, 0.303, 7.962], [7.199, 8.71, 10.446], [7.818, 8.075, 11.772], [2.08, 4.369, 10.784], [3.403, 4.4, 9.865], [5.025, 7.752, 8.487], [9.002, 6.321, 5.258], [6.036, 1.885, 10.197], [10.246, 2.674, 7.8], [9.858, 1.216, 11.84], [6.013, 2.256, 8.634], [2.409, 8.938, 13.062], [3.163, 4.462, 7.039], [10.113, 2.834, 9.476], [1.581, 5.907, 11.105], [6.115, 9.831, 10.863], [3.552, 1.296, 5.718], [1.809, 5.321, 6.737], [0.503, 8.3, 14.916], [9.44, 5.14, 6.287], [1.423, 5.681, 8.29], [2.34, 0.419, 6.353], [8.964, 3.971, 11.932], [8.935, 7.883, 5.618], [7.305, 10.165, 7.204], [1.792, 9.461, 10.363], [10.026, 2.764, 12.445], [4.047, 4.688, 8.431], [1.264, 8.144, 6.118], [5.156, 1.198, 7.737], [0.493, 4.634, 6.017], [6.276, 7.737, 9.514], [5.262, 0.659, 10.995], [10.043, 1.374, 10.217], [9.471, 5.82, 7.764], [0.996, 1.225, 5.947], [10.416, 8.448, 5.214], [9.7, 5.462, 12.112], [2.024, 6.709, 5.871], [6.22, 2.295, 5.609], [6.49, 9.203, 6.156], [7.465, 2.416, 7.925], [5.609, 8.139, 7.011], [10.081, 7.011, 9.899], [2.268, 9.375, 5.83], [0.965, 3.569, 9.927], [5.518, 10.246, 5.421], [4.48, 5.016, 23.873], [0.274, 3.289, 18.154], [6.965, 10.265, 22.105], [8.44, 3.265, 23.492], [9.869, 6.818, 19.77], [5.78, 8.526, 20.292], [7.511, 5.185, 16.644], [1.715, 3.262, 22.106], [4.482, 8.514, 23.87], [6.962, 3.266, 22.11], [9.687, 3.274, 21.905], [4.483, 1.515, 23.87], [3.068, 6.31, 18.459], [5.85, 5.016, 22.4], [4.44, 10.267, 21.913], [5.384, 3.3, 18.021], [0.298, 6.491, 17.968], [1.715, 6.762, 22.109], [2.04, 1.51, 23.92], [9.735, 1.517, 23.858], [7.818, 3.039, 18.849], [0.601, 5.012, 22.392], [0.019, 1.602, 20.218], [7.294, 8.516, 23.921], [2.039, 5.01, 23.922], [8.204, 0.308, 18.44], [5.423, 1.394, 16.059], [5.716, 1.532, 20.288], [7.652, 3.861, 15.038], [0.604, 8.511, 22.389], [4.436, 6.767, 21.914], [5.399, 4.951, 20.178], [8.724, 8.304, 19.074], [9.471, 4.526, 14.842], [6.81, 1.614, 17.611], [2.624, 3.574, 19.256], [4.086, 2.856, 16.062], [0.605, 1.511, 22.389], [7.295, 1.514, 23.92], [2.608, 4.449, 16.458], [0.603, 10.454, 18.299], [9.685, 10.145, 19.632], [4.423, 3.042, 19.851], [2.04, 8.513, 23.92], [3.189, 1.214, 19.77], [6.964, 6.765, 22.11], [1.717, 10.263, 22.103], [1.672, 4.929, 18.139], [5.475, 4.181, 15.026], [3.411, 8.7, 19.377], [9.733, 5.017, 23.866], [9.558, 3.445, 19.752], [9.735, 8.514, 23.861], [8.441, 6.763, 23.493], [4.435, 3.27, 21.915], [9.687, 6.766, 21.904], [7.293, 5.015, 23.923], [3.185, 3.261, 23.499], [8.441, 10.264, 23.49], [5.852, 1.514, 22.398], [9.69, 10.266, 21.904], [3.187, 10.261, 23.496], [0.428, 8.504, 20.287], [6.821, 4.875, 18.46], [5.594, 10.404, 18.088], [4.481, 6.989, 19.72], [3.187, 6.761, 23.499], [5.853, 8.516, 22.398], [4.61, 10.233, 19.79], [8.407, 5.371, 19.6], [0.428, 5.012, 20.231], [1.623, 1.689, 18.563], [4.855, 3.425, 12.649], [8.804, 9.104, 13.527], [7.893, 2.238, 16.078], [9.506, 6.576, 15.898], [4.228, 6.215, 15.889], [7.611, 3.887, 12.816], [8.536, 0.568, 12.433], [5.763, 6.685, 18.16], [3.966, 0.128, 14.414], [1.308, 3.982, 14.164], [2.283, 6.368, 14.248], [7.053, 8.703, 17.586], [3.135, 8.476, 15.526], [2.697, 1.601, 16.982], [1.818, 8.524, 17.635], [7.866, 8.387, 15.509], [3.29, 2.432, 14.39]]}, "structure_after_r2SCAN": {"cell_angstrom": [10.5, 10.5, 29.0], "elements": "O Si O O Si Si O O O O O Si O Si O Si O O Si O O O O Si Si O Si O Si O Si O O O Si Si O O Si O O O Si O Si O Si Si Si O O O Si Si O O O Si O O O O O O O Si O O O O O O O O O Hf Hf O O O O O O O O Hf O O O O O O O Hf O O O O O O Hf Hf O O O O Hf O Hf Hf O O O Hf Hf O O O O Hf O O O Hf O Hf O O O Hf Hf Hf O Hf O Hf O Hf Hf Hf Hf O O Hf Sr Pr O Sr Sr O O O Sr Sr O Pr O O Sr O O", "tags": "10000011001001100010110110111100101010111001000100110000111000100000101021221112222212211222121221111221111112211112122111212222222222111122111111111111111111111", "positions_angstrom": [[8.347, 9.422, 9.502], [5.124, 1.172, 6.099], [5.323, 3.706, 8.437], [8.865, 1.651, 5.802], [7.66, 2.62, 6.321], [10.136, 1.412, 6.772], [0.471, 0.205, 12.326], [3.859, 0.517, 10.198], [8.237, 4.099, 6.068], [4.528, 6.225, 8.443], [0.295, 8.079, 12.066], [8.641, 9.618, 7.929], [7.549, 8.554, 5.077], [2.047, 8.13, 14.365], [2.486, 3.788, 12.132], [0.167, 6.698, 8.463], [8.772, 8.165, 7.227], [3.753, 8.69, 8.904], [2.959, 10.034, 9.301], [9.89, 0.076, 7.65], [8.911, 3.77, 10.22], [5.033, 1.155, 12.482], [0.75, 8.021, 7.667], [0.159, 6.623, 11.303], [1.312, 9.388, 11.852], [2.434, 0.303, 7.962], [7.197, 8.727, 10.454], [7.846, 8.086, 11.761], [2.065, 4.41, 10.757], [3.404, 4.393, 9.861], [5.025, 7.752, 8.487], [9.002, 6.321, 5.258], [6.068, 1.878, 10.188], [10.246, 2.674, 7.8], [9.8, 1.296, 11.82], [6.013, 2.256, 8.634], [2.432, 9.098, 12.999], [3.163, 4.462, 7.039], [10.098, 2.875, 9.454], [1.603, 5.972, 11.038], [6.115, 9.838, 10.912], [3.552, 1.296, 5.718], [1.809, 5.321, 6.737], [0.544, 8.523, 14.861], [9.44, 5.14, 6.287], [1.423, 5.681, 8.29], [2.34, 0.419, 6.353], [8.983, 4.061, 11.859], [8.935, 7.883, 5.618], [7.305, 10.165, 7.204], [1.772, 9.528, 10.324], [10.005, 2.842, 12.405], [4.047, 4.688, 8.431], [1.264, 8.144, 6.118], [5.156, 1.198, 7.737], [0.493, 4.634, 6.017], [6.265, 7.755, 9.528], [5.275, 0.678, 11.002], [9.974, 1.425, 10.2], [9.471, 5.82, 7.764], [0.996, 1.225, 5.947], [10.416, 8.448, 5.214], [9.742, 5.523, 12.049], [2.024, 6.709, 5.871], [6.22, 2.295, 5.609], [6.49, 9.203, 6.156], [7.465, 2.416, 7.925], [5.609, 8.139, 7.011], [10.074, 7.071, 9.879], [2.268, 9.375, 5.83], [0.957, 3.592, 9.915], [5.518, 10.246, 5.421], [4.655, 5.293, 23.73], [0.431, 3.563, 18.001], [7.139, 10.542, 21.963], [8.614, 3.543, 23.35], [10.059, 7.082, 19.628], [5.957, 8.806, 20.148], [7.564, 5.395, 16.512], [1.889, 3.539, 21.964], [4.657, 8.791, 23.727], [7.136, 3.544, 21.967], [9.862, 3.551, 21.762], [4.657, 1.792, 23.727], [3.24, 6.56, 18.36], [6.024, 5.293, 22.257], [4.614, 10.544, 21.77], [5.535, 3.557, 17.907], [0.488, 6.733, 17.839], [1.889, 7.039, 21.966], [2.215, 1.787, 23.777], [9.909, 1.794, 23.716], [7.973, 3.299, 18.749], [0.776, 5.29, 22.249], [0.188, 1.873, 20.078], [7.469, 8.794, 23.778], [2.214, 5.287, 23.779], [8.332, 0.546, 18.338], [5.59, 1.669, 15.925], [5.878, 1.797, 20.149], [7.729, 4.064, 14.91], [0.779, 8.788, 22.247], [4.611, 7.045, 21.772], [5.572, 5.22, 20.056], [8.963, 8.556, 18.857], [9.518, 4.778, 14.725], [6.96, 1.868, 17.498], [2.773, 3.821, 19.142], [4.241, 3.114, 15.931], [0.779, 1.789, 22.246], [7.47, 1.792, 23.777], [2.791, 4.691, 16.358], [0.746, 10.731, 18.147], [9.85, 10.417, 19.481], [4.573, 3.299, 19.72], [2.215, 8.79, 23.778], [3.346, 1.481, 19.636], [7.138, 7.042, 21.968], [1.892, 10.54, 21.961], [1.856, 5.187, 18.019], [5.564, 4.424, 14.88], [3.573, 8.958, 19.259], [9.908, 5.295, 23.723], [9.728, 3.719, 19.602], [9.909, 8.791, 23.718], [8.615, 7.041, 23.351], [4.609, 3.548, 21.772], [9.862, 7.043, 21.762], [7.467, 5.292, 23.78], [3.36, 3.538, 23.356], [8.615, 10.541, 23.348], [6.026, 1.792, 22.256], [9.865, 10.543, 21.762], [3.362, 10.538, 23.353], [0.603, 8.78, 20.149], [6.971, 5.122, 18.346], [5.711, 10.664, 17.936], [4.653, 7.256, 19.594], [3.361, 7.038, 23.356], [6.027, 8.793, 22.255], [4.756, 10.499, 19.647], [8.601, 5.642, 19.423], [0.615, 5.281, 20.098], [1.78, 1.957, 18.413], [4.884, 3.538, 12.517], [8.881, 9.198, 13.453], [8.068, 2.487, 15.997], [9.566, 6.783, 15.862], [4.39, 6.466, 15.711], [7.624, 4.013, 12.73], [8.478, 0.676, 12.434], [5.934, 6.964, 18.05], [4.032, 0.323, 14.437], [1.354, 4.144, 14.147], [2.288, 6.558, 14.193], [7.182, 8.958, 17.524], [3.191, 8.661, 15.44], [2.86, 1.806, 16.858], [1.938, 8.772, 17.544], [7.878, 8.56, 15.415], [3.4, 2.634, 14.311]]}, "notes_on_the_results": {"known_limit": "Where our DFT code holds a lanthanide's 4f shell in the core, it uses pslibrary's PAW files with an added f projector. That projector was set by agreement with VASP, so a repeat in VASP isn't wholly independent. "}, "run_times": ["melt and quench of 2 cells with the learned potential PET-MAD, 64 runs (161 atoms): 2,069 to 5,123 s each on 4 vCPUs (AMD EPYC, Intel Xeon).", "r²SCAN relaxation in our DFT code, 127 runs (161 atoms): 134 to 1,292 s each on 16 vCPUs (AMD EPYC, Intel Xeon).", "HSE06 single point in our DFT code, 4 runs (161 atoms): 418 to 782 s each on 16 vCPUs (AMD EPYC, Intel Xeon)."]}